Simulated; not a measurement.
{"formula": "TaCo2Ir", "space_group": "I-4m2", "property": "magnetocrystalline anisotropy and orbital moments", "method": {"name": "r²SCAN with spin–orbit coupling, in the projected form, by second variation, summed by tetrahedra", "program": "dft", "known_error": "On 20 ferromagnetic metals in our tests, given their measured structures and orders, it had the measured easy direction for 16 and the anisotropy constant within a factor of two for 10, but another order can reverse its sign. r²SCAN has no unique form for spins that can tilt. On 60 random magnets with small cells, in the DFT code but with smearing, older PAW data and coarser k-meshes, the spin–orbit part in its multicollinear form, which we trust less, differed from the projected form's by a median of 21%, and had the other sign for 6. In the projected form, second variation came within 10% of self-consistent runs for 56 of the 58 of those that had both."}, "notes": ["With so heavy an element, second variation can be a third off a self-consistent result.", "The anisotropy is for 0 K, and includes the dipolar energy. We haven't tested the orbital moments against measurements.", "An element's sites are numbered as they come in the structure.", "The remaining notes are on the crystal's structure and ground state.", "r²SCAN puts the magnetic metals Cr, Fe and Co too low in energy beside many of their compounds, so one that has been made can seem unstable, most of all where that element is among its competing phases.", "r²SCAN can give a metal moments that are too large, or that the real one lacks, and can choose the wrong order."], "caution": "The crystal's structure or ground state is in some doubt; see the notes after the results.", "values": {"anisotropy_constant_MJ_per_m3": -4.96, "anisotropy_energy_meV_per_magnetic_atom": -0.82, "easy_plane_at_right_angles_to": "c", "direction_is_clear_of_the_k_point_error": true, "field_that_turns_it_out_of_the_plane_T": 21, "spin_magnetisation_T": 0.58, "orbital_moments_μB": {"spins along c": {"Ta": 0.001, "Co1": 0.094, "Co2": 0.093, "Ir": 0.023}, "spins along a": {"Ta": -0.003, "Co1": 0.075, "Co2": 0.095, "Ir": 0.019}}}, "structure": {"cell": {"a": 3.745, "c": 7.592}, "sites": [["Ta", "2a", 0, 0, 0], ["Co", "2b", 0, 0, 0.5], ["Co", "2c", 0, 0.5, 0.25], ["Ir", "2d", 0, 0.5, 0.75]], "relaxed_in": "r²SCAN", "starting_structure": "a calculated one from the Alexandria database"}, "ground_state": {"method": "r²SCAN", "program": "dft", "energy_above_hull_meV_per_atom": 53, "magnetic_order": "ferromagnetic"}, "notes_on_the_results": {"notes": ["Spin–orbit coupling is added to the collinear state by second variation. In r²SCAN the spin moments within atomic spheres are Ta −0.20, Co1 1.63, Co2 1.40, Ir 0.16 μB.", "The spins lie in the plane at right angles to c. Along c they cost 0.82 meV per magnetic atom more, so K = −4.96 MJ/m³, to within about 0.11 from the k-points and how they are summed.", "In meV per magnetic atom, the energy along a less that along c is made of −0.83 from spin–orbit coupling in second variation with smearing, +0.00 from removing the smearing and +0.01 from the dipolar fields between the atoms (without a sample's shape). Half the change in each element's spin–orbit energy is Ta +0.02, Co +0.26, Ir −1.07. That splits what two elements cause together equally between them, and would add up to the first part if second order were exact.", "Orbital moments are means over a site's atoms, projected on orthogonalised (Löwdin) atomic orbitals, in second variation, and positive where parallel to the atom's spin.", "As a magnet it has no easy axis, and so no magnetic hardness.", "The dipolar part is summed over the spin density of the run without spin–orbit coupling. It leaves out each atom's field on itself, taking an atom to be all the points that lie nearest to it.", "In its projected form, r²SCAN sees the spin density only along the direction that is being tested, so a tilt of the spins away from that direction has no exchange field.", "The finest k-mesh has 23,328 points. The directions' energies are summed on it by tetrahedra, which have no smearing but converge more slowly with the k-mesh. The density, the spin and orbital moments and the elements' shares have a Gaussian smearing of 0.1 eV. The PAW data and the cutoff, of 627 eV, are the defaults of the DFT code.", "The remaining notes are on the crystal's structure and ground state.", "Another structure of this formula, one from Alexandria in space group P4/mmm, lies 41 meV per atom below the crystal."]}, "run_times": {"this_property": ["r²SCAN single point (4 atoms, 864 k-points, spin-polarised): 48 s on 4 vCPUs (Intel Xeon).", "NumPy and SciPy, dipolar sum over the spin density: 10 s on 4 vCPUs (Intel Xeon).", "r²SCAN single point with force-theorem magnetic anisotropy, continued from the converged state, 2 runs (4 atoms, 864 k-points, spin-polarised): 5.0 min (6,912-point k-mesh for the non-self-consistent bands) and 8.9 min (23,328-point k-mesh for the non-self-consistent bands) on 4 vCPUs (Intel Xeon).", "Together these used 60 vCPU-minutes."]}}